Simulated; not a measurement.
{"formula": "Na3YNp2S6", "space_group": "C2/m", "property": "magnetic ground state among collinear orders", "method": {"name": "r²SCAN", "program": "dft", "known_error": "On compounds of Ce, Yb and the actinides in our tests, it told rightly whether a magnet has a net moment or is an antiferromagnet in 29 of 41, and gave moments to 30 of 43 that have no magnetic order."}, "notes": ["The moments are spins alone, and a site's is that within a sphere whose radius is about 0.4 of its atom's shortest bond.", "The values with spin–orbit coupling rest on a further run, with no atom moved and the spins started along c. All the others leave it out. A small change in an actinide's spin doesn't show that the coupling matters little.", "A partly filled 5f shell has several states in r²SCAN, and a calculation can end in one that is up to 0.1 eV per atom above the lowest, with another gap and another ranking of the magnetic orders.", "The moments on neptunium are the spins alone, without the orbital moment, which opposes the spin and is usually as large or larger. The real moments on neptunium, and their order, may be quite different, or they may vanish.", "r²SCAN puts the filled 5f levels of neptunium too high and the empty ones too low, so the real gap may be much wider than r²SCAN's.", "With spin–orbit coupling a gap in r²SCAN is usually too narrow, so it needn't be nearer the real one than the gap without."], "caution": "Some of these results are doubtful; see the notes after them.", "values": {"magnetic_order": "ferromagnetic", "kind_of_order_is_decided_in_this_method": false, "net_moment_μB_per_formula_unit": 8.0, "magnetisation_T": 0.33, "site_moments_μB": {"Np": 3.63}, "with_spin_orbit": {"sizes_of_spin_moments_μB": {"Np": 3.49}, "net_spin_moment_μB_per_formula_unit": 7.75}, "without_it_on_the_same_k_points": {"sizes_of_spin_moments_μB": {"Np": 3.64}, "net_spin_moment_μB_per_formula_unit": 8.0}, "list_of_orders": null}, "structure": {"cell": {"a": 7.037, "b": 12.189, "c": 7.011, "beta": 109.55}, "sites": [["Na", "2a", 0, 0, 0], ["Na", "4g", 0, 0.3336, 0], ["Y", "2d", 0, 0.5, 0.5], ["Np", "4h", 0, 0.1667, 0.5], ["S", "4i", 0.25, 0, 0.7304], ["S", "8j", 0.2405, 0.3366, 0.7313]], "relaxed_in": "r²SCAN", "starting_structure": "a calculated one from the Alexandria database"}, "ground_state": {"method": "r²SCAN", "program": "dft", "energy_above_hull_meV_per_atom": null}, "notes_on_the_results": {"notes": ["The magnetic order is undecided, since the lowest states are too close to rank with confidence. One of them has opposed spins and no net moment, and the values are for another.", "No state is clearly lower than this one, of those found from 13 collinear starts. With the two compared states relaxed and with the full k-points, the best other state (spins opposed in 1/3 of the pairs at 4.06 Å and 1/4 at 7.01 Å) lies 0.5 meV per Np lower. That is so slight that parallel spins are shown by convention. The gap depends on the order: in r²SCAN and on the same k-points, another state, with opposed spins and no net moment, has a gap that is 0.28 eV wider.", "The runs that ranked the magnetic orders may have filled the f orbitals differently, so the energies of the first, rougher runs aren't listed.", "A run with spin–orbit coupling can settle in several states, so it was started both afresh and from the saved density of a run without the coupling. The start from the density gives the values with the coupling, since it ended 170 meV per Np atom below the fresh start, which had a gap of 0.10 eV. These starts can't rule out a still lower state. Each run that read the density was on the DFT code, and its time includes a repeat of the run that saved it."]}}